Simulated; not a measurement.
{"formula": "Ag2MnAsSe4", "space_group": "I-4", "property": "Bader charges", "method": {"name": "r²SCAN+rVV10, with Bader's analysis of the density", "program": "our DFT code", "known_error": "In our tests on over 100 crystals, our DFT code's and VASP's mean charges of an element differed by 0.01 e in the median, and by about 0.3 e at most, in perchlorates, where our DFT code's match a calculation with all the electrons."}, "notes": ["A Bader charge is not an oxidation state: in a salt it's usually smaller, and in an alloy it also counts how the atoms share the space.", "Our own script averages the atoms' charges, and gives any maximum of the density on a bond between two like atoms of a non-metal or metalloid to those atoms.", "Electrons between the atoms, as in an electride, count as an atom's unless the density has a maximum there.", "The remaining notes are on the crystal's structure and ground state.", "r²SCAN+rVV10 can give a metal moments that are too large, or that the real one lacks, and can choose the wrong order."], "caution": "The crystal's structure or ground state is in some doubt; see the notes after the results.", "structure": {"cell": {"a": 6.029, "c": 11.267}, "sites": [["Ag", "2a", 0, 0, 0], ["Ag", "2c", 0, 0.5, 0.25], ["Mn", "2b", 0, 0, 0.5], ["As", "2d", 0, 0.5, 0.75], ["Se", "8g", 0.2288, 0.2511, 0.6235]], "relaxed_in": "r²SCAN+rVV10", "starting_structure": "a calculated one from the Alexandria database"}, "values": {"mean_charges_e": {"Ag": 0.34, "Mn": 1.09, "As": 0.63, "Se": -0.6}, "mean_basin_volumes_Å3": {"Ag": 23.4, "Mn": 15.0, "As": 20.7, "Se": 30.6}}, "ground_state": {"method": "r²SCAN+rVV10", "program": "our DFT code", "energy_above_hull_meV_per_atom": 103, "magnetic_order": "ferromagnetic"}, "notes_on_the_results": {"notes": ["The remaining notes are on the crystal's structure and ground state.", "The Mn ions lie on a symmetry axis and, by a rough count from the net moment, may have their d level partly filled, and no run started from a Jahn–Teller distortion that alternates from ion to ion. So r²SCAN+rVV10 could have missed a gap that needs such a distortion, or an order of the orbitals or charges.", "The ground state's bands, in r²SCAN+rVV10, touch or overlap only slightly, and that functional can close a real gap."]}, "run_times": {"this_property": ["Our DFT code, r²SCAN+rVV10 single point with Bader charges (8 atoms, 8×8×8 k-mesh, spin-polarised): 56 s on 16 vCPUs (AMD EPYC)."]}}